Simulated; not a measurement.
{"material": "amorphous Si₈₁La₁₉ oxynitride with 16% N", "family": "silicate glasses and oxynitrides", "design": {"base": "Si", "second": "La", "second_percent": 19, "third": null, "third_percent": 0, "fourth": null, "fourth_percent": 0, "nitrogen": 16}, "nominal_atomic_percent": {"La": 6.87, "N": 10.21, "O": 53.61, "Si": 29.31}, "method": "One cell of this glass, which learned potentials quenched from the melt and DFT then relaxed. One cell's values scatter about the glass's. Springs kept the hot anions from pairing. So fast a quench leaves more disorder than a real glass has, and the composition may really crystallise or unmix. VASP then calculated the cells in r²SCAN+rVV10 at one k-point, without spin. A cell counts as relaxed if no force is over 0.15 eV/Å. A learned potential proposes how the ions follow a strain or a field, and directions in which it slides are pinned. That can leave one cell's modulus a fifth too high. The moduli are Voigt's averages, an upper bound. Neighbours are counted within 1.32 times the cation's usual distance to its three nearest anions, and their means are over the cations. The mean bond length averages each kind of bond's median. The formation energy is from the elements' crystals and molecules, whose runs had their own cutoff and k-meshes, with no correction. The electrons' responses are plain r²SCAN's. The spectrum is of independent electrons on a finer mesh, with the empty bands raised by HSE06's shift. Tauc's line is fitted where α is 30,000 to 200,000 per cm, and no gap is given where it ends well below the cells' lowest transitions. The index is at 633 nm, from ε∞ in a finite field, with that spectrum's dispersion.", "check_against_measurements": {"summary": "Against measurements on dense films and bulk glasses of oxides and oxynitrides, this method's mean error, and its root-mean-square error in a change, were: density 1% low and 5% (45 cases); Young's modulus 18% low and 21% (29 cases); index 1% high and 3% (34 cases); dielectric constant κ 3% low and 37% (76 cases); Tauc gap 13% low and 23% (31 cases, and 1 with no value). Over amorphous materials of all sorts, they were 1% high and 2% for 50 bond lengths, and 1% high and 13% for 53 coordination numbers. No formation energy or thermal conductivity was compared.", "properties": {"density": {"bar": "met", "least_change_taken_as_resolved": "12%"}, "Young's modulus": {"bar": "missed, with an error in a change of 21% (23% among films), against a bar of 11% and 64% for predicting no change", "least_change_taken_as_resolved": "26%"}, "refractive index": {"bar": "missed, with an error in a change of 4.1% among films, against a bar of 3.5% and 19% for predicting no change", "least_change_taken_as_resolved": "7%"}, "dielectric constant κ": {"bar": "missed, with an error in a change of 37% (45% among films), against a bar of 15% and 90% for predicting no change", "least_change_taken_as_resolved": "57%"}, "Tauc gap": {"bar": "missed, with an error in a change of 23%, against a bar of 9% and 39% for predicting no change", "least_change_taken_as_resolved": "26%"}, "mean bond length": {"bar": "missed, with an error in a change of 2.7% among films, against a bar of 2% and 22% for predicting no change", "least_change_taken_as_resolved": "4%"}, "mean coordination number": {"bar": "missed, with an error in a change of 13% (15% among films), against a bar of 10% and 69% for predicting no change", "least_change_taken_as_resolved": "17%"}}}, "atoms_in_the_cell": {"La": 7, "N": 11, "O": 54, "Si": 30}, "density_g_per_cm3": 3.398, "youngs_modulus_gpa": 91.926, "mean_coordination": 4.622, "mean_bond_length_angstrom": 1.942, "formation_energy_ev_per_atom": -2.753, "static_dielectric_constant": 10.869, "refractive_index": 1.714, "tauc_gap_ev": 5.313, "bulk_modulus_gpa": 61.203, "shear_modulus_gpa": 36.78, "electronic_dielectric_constant": 2.888, "hse06_gap_between_levels_at_gamma_ev": 4.692, "failures": [], "structure_from_the_learned_potential": {"cubic_cell_side_angstrom": 11.145, "positions_angstrom": {"La": [[9.81, 8.989, 1.578], [2.047, 2.797, 4.269], [2.807, 4.107, 0.04], [2.339, 8.464, 1.025], [7.944, 2.159, 8.003], [2.496, 8.488, 4.895], [3.623, 0.557, 7.416]], "N": [[4.551, 3.174, 4.043], [1.578, 0.555, 8.727], [8.893, 8.388, 6.225], [2.83, 6.825, 6.935], [6.669, 9.226, 5.569], [0.523, 4.69, 10.734], [3.047, 4.205, 8.299], [1.41, 10.731, 0.356], [0.247, 6.701, 1.596], [7.494, 9.604, 0.051], [7.316, 3.525, 3.822]], "O": [[4.67, 10.595, 0.847], [9.254, 5.742, 11.125], [5.981, 9.215, 2.646], [2.329, 7.121, 3.017], [3.613, 0.895, 5.1], [5.176, 8.036, 0.429], [0.681, 9.69, 2.558], [0.658, 5.204, 3.918], [7.363, 3.906, 0.211], [3.506, 6.342, 10.859], [1.658, 1.881, 6.46], [8.71, 5.49, 2.793], [5.237, 0.633, 3.063], [4.55, 7.933, 8.941], [7.125, 7.171, 4.062], [1.029, 2.189, 10.798], [7.235, 9.154, 8.404], [8.544, 2.445, 5.883], [5.495, 10.718, 9.537], [2.078, 8.297, 9.198], [5.023, 3.754, 10.102], [11.034, 7.468, 10.395], [9.966, 3.09, 3.191], [3.385, 9.704, 2.889], [2.203, 4.591, 2.153], [6.063, 1.559, 11.051], [6.176, 6.273, 9.9], [0.87, 5.997, 8.47], [4.555, 7.78, 4.539], [0.049, 7.133, 5.595], [10.9, 8.356, 7.98], [0.017, 9.772, 5.78], [0.097, 2.924, 8.469], [7.019, 6.845, 7.355], [5.214, 2.243, 8.008], [8.024, 4.801, 8.926], [6.251, 1.364, 5.274], [1.083, 4.755, 6.311], [3.367, 9.41, 7.06], [3.469, 1.182, 10.459], [10.491, 0.867, 7.191], [1.731, 1.236, 2.652], [8.314, 1.11, 3.508], [5.966, 5.444, 2.613], [7.523, 7.413, 1.537], [9.642, 4.878, 5.167], [8.817, 9.326, 3.539], [5.239, 3.348, 1.559], [10.802, 0.982, 4.507], [9.505, 3.154, 10.239], [8.781, 10.923, 5.684], [5.741, 4.701, 7.744], [8.011, 0.341, 9.178], [10.421, 0.61, 1.935]], "Si": [[8.923, 4.23, 3.807], [10.525, 8.374, 6.435], [9.871, 1.441, 3.217], [2.109, 5.4, 7.52], [0.012, 3.272, 10.06], [6.721, 5.736, 8.465], [0.002, 5.505, 5.35], [7.59, 2.041, 4.669], [8.565, 4.473, 10.455], [5.99, 8.294, 4.317], [8.314, 9.5, 5.04], [3.237, 8.074, 7.97], [0.922, 0.061, 1.917], [5.958, 3.146, 0.144], [0.73, 1.6, 7.737], [4.874, 1.551, 4.382], [6.564, 8.647, 1.019], [4.806, 7.076, 10.285], [7.379, 8.381, 7.012], [1.788, 0.745, 10.358], [10.364, 0.091, 5.794], [7.322, 6.309, 2.723], [4.722, 10.406, 2.451], [7.135, 10.224, 9.643], [10.884, 6.039, 0.143], [4.622, 3.702, 8.412], [1.352, 5.897, 2.608], [0.679, 7.502, 8.979], [4.903, 0.463, 10.758], [5.74, 3.882, 3.084]]}}, "structure_relaxed_by_dft": {"cubic_cell_side_angstrom": 11.145, "positions_angstrom": {"La": [[9.808, 8.972, 1.562], [2.046, 2.79, 4.27], [2.811, 4.081, 0.055], [2.346, 8.456, 1.017], [7.903, 2.158, 7.977], [2.488, 8.507, 4.887], [3.626, 0.56, 7.424]], "N": [[4.545, 3.152, 4.046], [1.587, 0.56, 8.722], [8.896, 8.395, 6.212], [2.807, 6.825, 6.943], [6.672, 9.221, 5.559], [0.536, 4.683, 10.745], [3.029, 4.211, 8.34], [1.429, 10.719, 0.355], [0.246, 6.694, 1.608], [7.493, 9.604, 0.042], [7.313, 3.522, 3.821]], "O": [[4.678, 10.599, 0.849], [9.261, 5.747, 11.116], [5.976, 9.21, 2.639], [2.33, 7.127, 3.016], [3.626, 0.863, 5.117], [5.159, 8.052, 0.425], [0.67, 9.688, 2.553], [0.681, 5.207, 3.94], [7.364, 3.907, 0.218], [3.498, 6.338, 10.866], [1.66, 1.889, 6.453], [8.702, 5.493, 2.779], [5.253, 0.618, 3.082], [4.554, 7.921, 8.932], [7.113, 7.163, 4.053], [1.028, 2.177, 10.803], [7.23, 9.154, 8.394], [8.563, 2.445, 5.874], [5.489, 10.711, 9.535], [2.086, 8.311, 9.197], [5.027, 3.753, 10.106], [11.058, 7.479, 10.419], [9.971, 3.103, 3.18], [3.38, 9.708, 2.886], [2.206, 4.589, 2.158], [6.071, 1.558, 11.049], [6.177, 6.273, 9.915], [0.858, 6.008, 8.487], [4.546, 7.785, 4.54], [0.059, 7.14, 5.606], [10.893, 8.368, 7.989], [0.022, 9.781, 5.78], [0.11, 2.928, 8.475], [7.05, 6.836, 7.36], [5.211, 2.254, 8.012], [8.012, 4.787, 8.932], [6.263, 1.359, 5.286], [1.064, 4.749, 6.337], [3.363, 9.412, 7.055], [3.472, 1.182, 10.458], [10.494, 0.875, 7.185], [1.754, 1.226, 2.647], [8.322, 1.114, 3.495], [5.955, 5.434, 2.604], [7.502, 7.408, 1.522], [9.641, 4.895, 5.155], [8.806, 9.325, 3.516], [5.223, 3.339, 1.56], [10.81, 0.989, 4.493], [9.513, 3.151, 10.253], [8.786, 10.93, 5.664], [5.714, 4.725, 7.753], [8.001, 0.349, 9.161], [10.44, 0.63, 1.919]], "Si": [[8.917, 4.237, 3.8], [10.525, 8.385, 6.44], [9.877, 1.453, 3.201], [2.097, 5.398, 7.538], [0.019, 3.27, 10.065], [6.719, 5.739, 8.473], [0.003, 5.506, 5.362], [7.598, 2.039, 4.665], [8.57, 4.468, 10.46], [5.985, 8.29, 4.316], [8.314, 9.505, 5.023], [3.238, 8.07, 7.963], [0.93, 0.059, 1.908], [5.959, 3.145, 0.154], [0.734, 1.603, 7.735], [4.879, 1.539, 4.398], [6.557, 8.654, 1.011], [4.801, 7.074, 10.289], [7.383, 8.379, 7.0], [1.792, 0.741, 10.353], [10.367, 0.106, 5.786], [7.309, 6.306, 2.711], [4.724, 10.406, 2.454], [7.135, 10.223, 9.634], [10.894, 6.033, 0.151], [4.61, 3.713, 8.424], [1.355, 5.895, 2.617], [0.68, 7.519, 8.988], [4.906, 0.465, 10.756], [5.73, 3.874, 3.092]]}}, "run_times": ["melt and quench on the learned potential PET-MAD-S 1.6 (with VASP's single points, to correct its pressure), 6 runs (97 to 102 atoms): 3,590 to 5,807 s each on 4 vCPUs (Intel Xeon).", "r²SCAN+rVV10 relaxation in VASP, 6 runs (97 to 102 atoms): 277 to 2,069 s each on 16 vCPUs (AMD EPYC, Intel Xeon).", "r²SCAN response to a field in VASP, 4 runs (97 to 102 atoms): 1,862 to 2,628 s each on 16 vCPUs (AMD EPYC, Intel Xeon).", "r²SCAN+rVV10 force constants in VASP, 4 runs (97 to 102 atoms): 566 to 1,679 s each on 16 vCPUs (AMD EPYC, Intel Xeon).", "r²SCAN+rVV10 elastic constants in VASP, 6 runs (97 to 102 atoms): 748 to 1,309 s each on 16 vCPUs (AMD EPYC, Intel Xeon).", "HSE06 levels in VASP, 4 runs (97 to 102 atoms): 173 to 858 s each on 16 vCPUs (AMD EPYC).", "r²SCAN optical spectrum in VASP, 4 runs (97 to 102 atoms): 578 to 1,614 s each on 16 vCPUs (AMD EPYC, Intel Xeon).", "r²SCAN response to a field in VASP (again, by damped steps, as the Born charges had missed their sum rule), 2 runs (97 to 100 atoms): 2,984 to 4,920 s each on 16 vCPUs (AMD EPYC)."]}